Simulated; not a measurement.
{"formula": "La2Pt2O5", "space_group": "P4_2/m", "property": "large polarons", "method": {"name": "r²SCAN, by Fröhlich's model and Feynman's solution of it, from the band masses, the Born charges and the vibrations at Γ", "program": "dft", "known_error": "In our tests on six simple semiconductors and halides, the electrons' coupling lay within 20% of the value that follows from measurements in five (listed by Devreese, arXiv:cond-mat/0004497) and was half of it in CuCl (whose measured phonon we took from memory), and holes, edges of d or f bands and compounds of Pb, Bi or Po weren't tested."}, "notes": ["Spin–orbit coupling is left out. Where an edge is made of the levels of Pt, other than s levels, it can change that carrier's mass severalfold, and the other values change with the mass.", "Masses are in electron masses, at the polar phonons' energy from each band edge, and α is the Fröhlich coupling. The model leaves out short-range forces, which can trap a carrier whatever its α.", "Here k is in the reciprocal vectors of the cell that is given.", "The remaining notes are on the crystal's structure and ground state.", "In our tests on compounds of Rh, Ir, Pd, Pt or Au with oxygen or a halogen, the gap in r²SCAN was typically 30 to 50% narrower than HSE06's, which may itself be too wide."], "caution": "Some of these results are doubtful; see the notes after them.", "values": {"electron_frohlich_coupling": 2.18, "electron_polaron_binding_meV": 88, "electron_polaron_mass_m_e": 1.9, "hole_frohlich_coupling": 3.73, "hole_polaron_binding_meV": 154, "hole_polaron_mass_m_e": 11, "mean_longitudinal_polar_phonon_meV": 39}, "structure": {"cell": {"a": 6.752, "c": 5.601}, "sites": [["La", "4j", 0.1065, 0.2615, 0], ["Pt", "4j", 0.4024, 0.6918, 0], ["O", "2e", 0, 0, 0.25], ["O", "8k", 0.2004, 0.5929, 0.2429]], "relaxed_in": "r²SCAN", "starting_structure": "a guess, made by putting other elements into another crystal's structure, and relaxing or resizing it with learned potentials"}, "ground_state": {"method": "r²SCAN", "program": "dft", "energy_above_hull_meV_per_atom": 0, "magnetic_order": "none"}, "notes_on_the_results": {"notes": ["ε∞ is 6.58 and ε₀ is 18.8, and 1/ε∞ − 1/ε₀, as a mean over directions, is 0.0995. The longitudinal polar modes that screen most lie between 14 and 74 meV. One mean stands for them only roughly.", "Electrons, at Γ: the conductivity mass is 1.2, and α uses ⟨√m⟩² = 1.2. Summed over the polar modes, α is 2.18, and with a mean phonon of 39 meV the length √(ħ/2mω) is 8.9 Å. The polaron is bound by 87.7 meV, and its mass is 1.9.", "Holes, at a point near k = (0.41, 0.3, 0): the conductivity mass is 4.6, and α uses ⟨√m⟩² = 3.6. Summed over the polar modes, α is 3.73, and with a mean phonon of 39 meV the length √(ħ/2mω) is 5.2 Å. The polaron is bound by 154 meV, and its mass is 11. So heavy a carrier, with so short a length, may really be a small polaron, which this model doesn't describe.", "Each band within 0.12 eV of an edge is calculated out to 0.4 Å⁻¹ from it, and interpolated smoothly between the calculated directions. The conductivity mass is from the carriers' mean squared speed in those bands, by Boltzmann's weights. Their kT is set to two fifths of the phonons' energy, so that a parabolic band's current would be carried at that energy.", "For the coupling and the range of masses, a band is taken as a parabola in each direction, which understates α and the polaron's mass where it flattens further out. Where it doesn't reach the phonons' energy, the parabola is fitted where it comes nearest to that, and is rough. In the coupling, a split-off band counts by its Boltzmann factor at 300 K, or is left out if it's over 0.04 eV away and flat in some direction. A polaron's mass is the conductivity mass times the factor that Feynman's whole solution gives for the ellipsoid that best fits its band."]}, "run_times": {"this_property": ["r²SCAN DFPT Γ-point phonons, permittivity and Born charges with their ground state (18 atoms, 54 k-points, further k-points of its own for the field's response): 83 s on 16 vCPUs (Intel Xeon).", "r²SCAN single point with band energies, 2 runs (18 atoms, 36 k-points): 11 s (bands at 49 k-points) and 46 s (bands at 197 k-points) on 16 vCPUs (Intel Xeon).", "r²SCAN single point with band energies, 2 runs (18 atoms, 36 k-points): 9 s (bands at 5 k-points) and 12 s (bands at 1 k-point) on 4 vCPUs (Intel Xeon).", "Together these used 39 vCPU-minutes."]}}